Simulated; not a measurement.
{"formula": "NbCoNi2", "space_group": "Amm2", "property": "altermagnetism and spin splitting", "method": {"name": "r²SCAN", "program": "The DFT code and BoltzTraP2 26.3.1", "known_error": "Its classing of a given order agreed with a second analysis for all 137 antiferromagnets in our tests, and r²SCAN overstated the largest splitting by 40% in the one metal that we set against photoemission (Yang et al., arXiv:2405.12575)."}, "notes": ["The remaining notes are on the crystal's structure and ground state.", "r²SCAN puts the magnetic metals Cr, Fe and Co too low in energy beside many of their compounds, so one that has been made can seem unstable, most of all where that element is among its competing phases.", "r²SCAN can give a metal moments that are too large, or that the real one lacks, and can choose the wrong order."], "values": {"is_altermagnet": true, "largest_spin_moment_within_a_sphere_μB": 0.93, "wave_type": "d", "mean_splitting_in_the_top_1_eV_of_filled_states_eV": 0.065, "mean_splitting_in_the_bottom_1_eV_of_empty_states_eV": 0.056, "largest_splitting_in_those_filled_states_eV": 0.41, "largest_spin_polarisation_of_a_current_percent": null, "is_clearly_below_other_sorts_of_order": false, "best_other_order_less_best_altermagnet_meV_per_magnetic_atom": -7.1}, "structure": {"cell": {"a": 4.168, "b": 5.183, "c": 8.86}, "sites": [["Nb", "2a", 0, 0, 0], ["Nb", "2b", 0.5, 0, 0.3275], ["Co", "4d", 0, 0.2381, 0.7441], ["Ni", "2a", 0, 0, 0.5024], ["Ni", "2b", 0.5, 0, 0.8235], ["Ni", "4e", 0.5, 0.2392, 0.5835]], "relaxed_in": "r²SCAN", "starting_structure": "a guess, made by putting other elements into another crystal's structure, and relaxing or resizing it with learned potentials"}, "ground_state": {"method": "r²SCAN", "program": "dft", "energy_above_hull_meV_per_atom": 13, "magnetic_order": "antiferromagnetic"}, "notes_on_the_results": {"notes": ["In the calculated order, spins are opposed in all of the Co–Co pairs at 2.47 Å and in all at 2.72 Å. The real crystal's pattern can be another.", "It is an altermagnet, of d-wave type. No translation or inversion takes one spin's atoms to the other's, but a twofold rotation does. So the two spins' bands are split, with a sign that changes across two surfaces through Γ. Of the orders that were searched, the best that isn't an altermagnet lies within 4 meV per Co of it, which is too close to rank. That compares the best order of each sort on the structure and k-points of the search's rougher runs, and so leaves out what each gains by relaxing. An order that alternates from cell to cell is no altermagnet. For each of the 5 distinct ways to double the cell, the one that is most like this order was also run, with no atom moved from this order's own relaxed structure. The lowest of those, which alternates across the (011) planes, lies 7.1 meV per Co lower. The energy that is given for the best other order counts the lowest of the doubled cells too.", "The splittings leave out spin–orbit coupling, and are between each band and the same band of the other spin at its k-point. A mean splitting is over a mesh of 1,009 k-points that is skewed to keep off the planes where symmetry allows no splitting. The largest splitting found in the top 1 eV of the filled states is 0.41 eV, between −0.45 and −0.04 eV from the Fermi level, at a point near k = (0.5, 0.12, 0.42). Bands are paired in order of energy, which understates a splitting where they cross. By BoltzTraP2, at 300 K and with one relaxation time for both spins, a current is polarised by 1% at most, which is less than the k-mesh resolves. Here k is in the reciprocal axes of the conventional cell."]}, "run_times": {"this_property": ["r²SCAN single point with band energies (8 atoms, 960 k-points, bands at 504 k-points, spin-polarised): 58 s on 16 vCPUs (AMD EPYC).", "BoltzTraP2, band interpolation and Boltzmann transport for one spin (8 atoms, 9 bands, 2,176 irreducible k-points): 45 s on 16 vCPUs (AMD EPYC).", "r²SCAN single point, 6 runs (spin-polarised): from 25 s (8 atoms, 512 k-points) to 1.9 min (16 atoms, 256 k-points) on 16 vCPUs (AMD EPYC), summing to 5.0 min.", "Together these used 1.8 vCPU-hours."]}}